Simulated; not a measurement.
{"formula": "Li2MnCl6", "space_group": "P2_1/c", "property": "magnetic ordering temperature, exchange couplings and magnons", "method": {"name": "r²SCAN+U (U = 1.7 eV on Mn) fit to collinear orders' energies, with a classical Monte Carlo", "program": "The DFT code and UppASD 6.0.2", "known_error": "On oxides and fluorides with a U it was mostly too low, and came within a quarter of the measured ordering temperature for 7 of 9 in our first test but only 1 of 11 in a second, where it gave 0.1 to 2 times the measured one, and it was far too high for a ferromagnetic iodide."}, "notes": ["The couplings are from the energies of collinear orders, with the relaxed crystal held. 13 runs were made, in cells of up to 36 atoms. The k-meshes have 12 to 24 points.", "The Curie–Weiss temperature is much rougher than an ordering temperature, and can have the wrong sign where couplings compete.", "A coupling's neighbours are the number of such pairs that an atom of its first site has, on average.", "With the same couplings, quantum spins S would have mean-field and Curie–Weiss temperatures (S + 1)/S times as large as these classical ones.", "With a U the couplings and magnons may still be too strong. Classical spins order too low, which can hide that in the temperature.", "The remaining notes are on the crystal's structure and ground state.", "In our tests on five chlorides and bromides, the gap in r²SCAN with a U was up to 1.5 eV too narrow.", "r²SCAN+U can choose the wrong magnetic order, or give one to a crystal that really has none."], "structure": {"cell": {"a": 6.109, "b": 6.634, "c": 11.266, "beta": 121.28}, "sites": [["Li", "4e", 0.3452, 0.134, 0.839], ["Mn", "2a", 0, 0, 0], ["Cl", "4e", 0.0979, 0.2093, 0.4296], ["Cl", "4e", 0.2444, 0.6791, 0.4364], ["Cl", "4e", 0.3567, 0.0431, 0.2198]], "relaxed_in": "r²SCAN+U (U = 1.7 eV on Mn)", "starting_structure": "a calculated one from the Alexandria database"}, "values": {"curie_temperature_K": 19, "mean_field_temperature_K": 24, "curie_weiss_temperature_K": 24, "model_keeps_the_order": true, "magnon_bandwidth_meV": 5.8, "spin_wave_stiffness_meV_Å2": 30, "exchange_stiffness_pJ_per_m": 0.18, "mean_spins_with_what_they_induce_μB": {"Mn": 3.0}, "chief_couplings": [{"pair": "Mn–Mn", "distance_Å": 6.11, "neighbours": 2, "J_meV": 0.83}, {"pair": "Mn–Mn", "distance_Å": 6.54, "neighbours": 4, "J_meV": 0.45}, {"pair": "Mn–Mn", "distance_Å": 6.63, "neighbours": 2, "J_meV": 0.38}, {"pair": "Mn–Mn", "distance_Å": 6.66, "neighbours": 4, "J_meV": 0.5}, {"pair": "Mn–Mn", "distance_Å": 9.02, "neighbours": 2, "J_meV": 0.04}]}, "ground_state": {"method": "r²SCAN+U", "program": "dft", "energy_above_hull_meV_per_atom": 37, "magnetic_order": "ferromagnetic"}, "notes_on_the_results": {"notes": ["They are fitted to E = −Σ J e·e over pairs of unit vectors, so a positive J favours parallel spins. There are 5 couplings, out to 9.0 Å, which take in those of longer bonds. The fit has no separate term for one bond within that reach, at 9.02 Å, so its coupling is either missing or taken in by others. The fit misses the energies by 0.00 meV per spin, where those energies span 4.3 meV per spin.", "All of one atom's couplings add up to: Mn +6.31 meV.", "In the model this order is stable against every small turn, so no spiral, canting or other order lies lower.", "The magnons are from linear spin-wave theory without anisotropy. Their stiffness is the geometric mean of three principal values that run from 26 to 34 meV Å².", "The remaining notes are on the crystal's structure and ground state.", "Another structure of this formula, one built by analogy with a form of Ag₂ReCl₆, in space group R-3, lies 36 meV per atom below the crystal."]}, "run_times": {"this_property": ["r²SCAN+U single point, 12 runs (spin-polarised): from 9 s (18 atoms, 24 k-points) to 25 s (36 atoms, 12 k-points) on 16 vCPUs, summing to 3.4 min.", "r²SCAN+U single point (18 atoms, 24 k-points, spin-polarised): 21 s on 4 vCPUs (Intel Xeon).", "UppASD, classical Heisenberg Monte Carlo temperature scan with the model's ground state and spin waves (2 spins and 14 couplings per cell, supercells of some thousands of spins): 22 s on 16 vCPUs (AMD EPYC).", "Together these used 62 vCPU-minutes."]}}